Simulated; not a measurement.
{"formula": "Sr2FeNbO6", "space_group": "Fm-3m", "property": "surface energy and band edges", "of": {"face": "(1 1 0)", "termination": "half a plane of O, with Sr2FeNbO2 at 1.40 Å beneath it as cut"}, "method": {"name": "r²SCAN+U (U = 2.5 eV on Fe) on a slab, with HSE06 for the band edges that are marked so", "program": "dft", "known_error": "Magnets with a gap are untested, and on ten faces of other crystals ionisation energies were on average 0.8 eV too low in r²SCAN and 0.4 eV off in HSE06, and up to 1.7 and 1.1 too low. No slab in those tests had a U."}, "notes": ["The slab was started in the crystal's magnetic order, and no other was tried at the face.", "The band edges are the crystal's own, and leave out the face's states in the gap.", "The moments are sizes, for each element's outermost atoms, however deep those lie. Each is within a sphere whose radius is about 0.4 of its atom's shortest bond, so a change in that bond at the face changes the value by that alone.", "The cut leaves half of one plane on each side, and a face that ends in a whole plane can have very different values.", "The cut breaks 26.8 Sr–O (2.81 Å) and 8.9 Fe–O (2.00 Å) bonds per nm², for the two new faces together.", "With a U, the d or f electrons at a face may have several states, and no other was sought.", "The slab is bare and stoichiometric. A learned potential (PET-OMat) chose its cut and starting positions, from which r²SCAN+U relaxed it, with its middle held. A reconstruction may have been missed.", "The remaining notes are on the crystal's structure and ground state.", "The crystal lies 7 meV per atom above another structure of this formula, one from OQMD in space group I4/m.", "In our tests on oxides, the gap in r²SCAN with a U missed measured ones by 0.5 eV on average, and was about as often too wide as too narrow.", "r²SCAN+U can choose the wrong magnetic order, or give one to a crystal that really has none."], "structure": {"cell": {"a": 7.959}, "sites": [["Sr", "8c", 0.25, 0.25, 0.25], ["Fe", "4a", 0, 0, 0], ["Nb", "4b", 0.5, 0.5, 0.5], ["O", "24e", 0.2518, 0, 0]], "relaxed_in": "r²SCAN+U (U = 2.5 eV on Fe)", "starting_structure": "a calculated one from the Materials Project", "slab": {"atoms": 120, "thickness_A": 16.9, "surface_cell": {"a": 9.75, "b": 9.75, "gamma": 109.5}}}, "values": {"surface_energy_J_per_m2": 1.31, "ionisation_energy_eV": 6.62, "electron_affinity_eV": 4.04, "ionisation_energy_hse06_eV": 7.35, "electron_affinity_hse06_eV": 3.84, "gap_at_face_eV": 2.07, "filled_surface_states_above_valence_top_eV": 0.52, "tensile_surface_stress_averaged_over_directions_N_per_m": 0.2, "outer_atoms_move_out_from_slab_middle_A": {"O": -0.11}, "moment_within_spheres_of_topmost_atoms_μB": {"Fe": 3.69}, "their_moment_within_spheres_in_the_crystal_μB": {"Fe": 4.01}}, "ground_state": {"method": "r²SCAN+U", "program": "dft", "energy_above_hull_meV_per_atom": 7, "magnetic_order": "antiferromagnetic"}, "run_times": {"this_property": ["The learned potential PET-OMat, first guess at the structure, which DFT may not use (20 atoms): 11 s on 4 vCPUs (AMD EPYC).", "The learned potential PET-OMat, screening and relaxations of candidate slabs, 4 runs: from 2.3 min (at most 96 atoms, 1 face) to 4.1 min (at most 96 atoms, 5 faces) on 16 vCPUs, summing to 12 min.", "r²SCAN+U single point, 11 runs (spin-polarised): from 18 s (40 atoms, 36 k-points) to 1.8 min (100 atoms, 8 k-points, cell with vacuum) on 16 vCPUs, summing to 12 min.", "r²SCAN+U single point, 2 runs (20 atoms, spin-polarised): 24 s (56 k-points) and 28 s (81 k-points) on 4 vCPUs (AMD EPYC).", "r²SCAN+U relaxation in a fixed cell, 6 runs (spin-polarised, cell with vacuum): from 63 s (80 atoms, 4 k-points, 6 steps) to 5.3 min (120 atoms, 4 k-points, 8 steps) on 16 vCPUs, summing to 13 min.", "r²SCAN+U single point with band energies, 3 runs (spin-polarised, cell with vacuum): from 2.7 min (120 atoms, 9 k-points, bands at 14 k-points) to 3.9 min (120 atoms, 12 k-points, bands at 18 k-points) on 16 vCPUs (AMD EPYC), summing to 10 min.", "r²SCAN+U single point with band energies (20 atoms, 32 k-points, bands at 1 k-point, spin-polarised): 22 s on 4 vCPUs (Intel Xeon).", "HSE06 single point with band energies (20 atoms, 32 k-points, bands at 1 k-point, spin-polarised): 32 s on 16 vCPUs (AMD EPYC).", "HSE06 single point, 3 runs (spin-polarised, cell with vacuum): from 3.2 min (60 atoms, 6 k-points) to 5.9 min (80 atoms, 6 k-points) on 16 vCPUs (AMD EPYC), summing to 13 min.", "Together these used 16 vCPU-hours.", "These runs were for 3 cuts of its faces together."]}}